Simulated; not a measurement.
{"formula": "Ca2SeS", "space_group": "R-3m", "property": "Bader charges", "method": {"name": "r²SCAN, with Bader's analysis of the density", "program": "our DFT code", "known_error": "In our tests on over 100 crystals, our DFT code's and VASP's mean charges of an element differed by 0.01 e in the median, and by about 0.3 e at most, in perchlorates, where our DFT code's match a calculation with all the electrons."}, "notes": ["A Bader charge is not an oxidation state: in a salt it's usually smaller, and in an alloy it also counts how the atoms share the space.", "Our own script averages the atoms' charges, and gives any maximum of the density on a bond between two like atoms of a non-metal or metalloid to those atoms.", "The remaining notes are on the crystal's structure and ground state.", "The gap in r²SCAN is typically 20 to 30% too narrow, by our tests."], "values": {"mean_charges_e": {"Ca": 1.51, "Se": -1.49, "S": -1.53}, "mean_basin_volumes_Å3": {"Ca": 13.6, "Se": 37.1, "S": 34.0}}, "structure": {"cell": {"a": 4.11, "c": 20.158}, "sites": [["Ca", "6c", 0, 0, 0.2471], ["Se", "3a", 0, 0, 0], ["S", "3b", 0, 0, 0.5]], "relaxed_in": "r²SCAN", "starting_structure": "a calculated one from the Alexandria database"}, "ground_state": {"method": "r²SCAN", "program": "our DFT code", "energy_above_hull_meV_per_atom": 7, "magnetic_order": "none"}, "run_times": {"this_property": ["Our DFT code, r²SCAN single point with Bader charges (4 atoms, 500 k-points): 6 s on 4 vCPUs (AMD EPYC)."]}}